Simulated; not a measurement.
{"formula": "Na2TlPuCl6", "space_group": "R3", "property": "magnetic ground state among collinear orders", "method": {"name": "r²SCAN+rVV10", "program": "dft", "known_error": "On compounds of Ce, Yb and the actinides in our tests, it told rightly whether a magnet has a net moment or is an antiferromagnet in 29 of 41, and gave moments to 30 of 43 that have no magnetic order."}, "notes": ["The moments are spins alone, and a site's is that within a sphere whose radius is about 0.4 of its atom's shortest bond.", "The values with spin–orbit coupling rest on a further run, with no atom moved and the spins started along c. All the others leave it out. A small change in an actinide's spin doesn't show that the coupling matters little.", "A partly filled 5f shell has several states in r²SCAN, and a calculation can end in one that is up to 0.1 eV per atom above the lowest, with another gap and another ranking of the magnetic orders.", "The moments on plutonium are the spins alone, without the orbital moment, which opposes the spin and is usually as large or larger. The real moments on plutonium, and their order, may be quite different, or they may vanish. With five 5f electrons plutonium's real moment is about 1 μB at most, and with six it is zero, so a larger spin here doesn't mean a larger real moment.", "r²SCAN puts the filled 5f levels of plutonium too high and the empty ones too low, so the real gap may be much wider than r²SCAN's, as it was by 1.5 to 2 eV in our tests of three dioxides.", "With spin–orbit coupling a gap in r²SCAN+rVV10 is usually too narrow, so it needn't be nearer the real one than the gap without."], "caution": "Some of these results are doubtful; see the notes after them.", "structure": {"cell": {"a": 7.144, "c": 19.136}, "sites": [["Na", "3a", 0, 0, 0], ["Na", "3a", 0, 0, 0.4844], ["Tl", "3a", 0, 0, 0.2063], ["Pu", "3a", 0, 0, 0.6823], ["Cl", "9b", -0.0086, 0.3354, 0.4169], ["Cl", "9b", 0.0179, 0.597, 0.2544]], "relaxed_in": "r²SCAN+rVV10", "starting_structure": "a calculated one from the Alexandria database"}, "values": {"magnetic_order": "ferromagnetic", "kind_of_order_is_decided_in_this_method": false, "net_moment_μB_per_formula_unit": 5.0, "magnetisation_T": 0.21, "site_moments_μB": {"Pu": 4.71}, "with_spin_orbit": {"sizes_of_spin_moments_μB": {"Pu": 4.55}, "net_spin_moment_μB_per_formula_unit": 4.85}, "without_it_on_the_same_k_points": {"sizes_of_spin_moments_μB": {"Pu": 4.71}, "net_spin_moment_μB_per_formula_unit": 5.0}, "list_of_orders_from_another_structure_or_filling": [{"order": "spins opposed in 2/3 of the Pu–Pu pairs at 7.08 Å and 2/3 at 7.67 Å", "energy_meV_per_magnetic_atom": -23}, {"order": "parallel spins", "energy_meV_per_magnetic_atom": 0}, {"order": "spins opposed in 2/3 of the Pu–Pu pairs at 7.08 Å and 1/3 at 7.67 Å", "energy_meV_per_magnetic_atom": 0.2}, {"order": "spins opposed in none of the Pu–Pu pairs at 7.08 Å and all at 7.67 Å", "energy_meV_per_magnetic_atom": 0.3}]}, "ground_state": {"method": "r²SCAN+rVV10", "program": "dft", "energy_above_hull_meV_per_atom": 56}, "notes_on_the_results": {"notes": ["By their coarse meshes of k-points, the list's energies can be several meV off.", "The magnetic order is undecided, since the lowest states are too close to rank with confidence. One of them has opposed spins and no net moment, and the values are for another.", "This is the lowest state found from four collinear starts. The list's distances and energies, per Pu, are from rougher runs with fewer k-points, on the structure to which parallel spins first relaxed. With the two compared states relaxed and with the full k-points, the best other state lies 0.2 meV per Pu higher.", "Parallel spins gain 42 meV per Pu by a distortion that changes the crystal's symmetry, to which an opposed order led, and the comparison allows for that. Much of that gain may come from another filling of the f orbitals, and not from the atoms' moves.", "A distortion to a lower symmetry strains the crystal by up to 0.5% and shifts atoms by up to 0.05 Å, which is averaged out in the structure that is given. Before that averaging, Pu has 6 Cl (1 at 2.72, 3 at 2.73 and 2 at 2.75 Å).", "The list is from before parallel spins gained 42 meV per Pu, so its differences hold much of that gain, and aren't couplings of the spins."]}}